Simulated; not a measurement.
{"formula": "Sr3Si2As4", "space_group": "C2/c", "property": "point defect", "of": {"defect": "P on As's site", "site": ["As", "8f", 0.2467, 0.1968, 0.2816]}, "method": {"name": "HSE06 supercell at one k-point, with the atoms held where r²SCAN+rVV10 left them after a search in PBEsol, and corrected for its size", "program": "VASP 6.6.1, with our DFT code for the band gap and the permittivities, and pydefect 0.10.1 for the correction", "known_error": "This sort of defect wasn't checked systematically, but donors' levels deeper than 0.1 eV were 0.3 eV from measured ones on average, and anion vacancies' 0.5 eV."}, "notes": ["Charges from +2 to −2 were calculated, in a supercell of 54 atoms whose images lie 10.5 Å apart. There, at one mean-value k-point, away from Γ, VASP relaxed 15 defect structures with PBEsol, and then, with r²SCAN+rVV10, the best at each charge that the defect held. A relaxation stops, often at its first step in the second functional, once it is predicted to gain under 4 meV more in the first or 8 meV in the second, and that gain is counted. One that runs out of steps may have up to 50 meV left. The size correction (after Kumagai and Oba) uses a static permittivity of 13.2 to 15.1 by axis. Of two sites it is on the one that is lowest at a charge of 0, by 0.02 eV in PBEsol. Its other charges were started only there, and on another site its levels may differ.", "VASP then ran HSE06 on one of the defect's structures and on the perfect cell, with the atoms held. Those are the states that were stable in r²SCAN or might become so, and the hybrid hasn't tested any other charge. The valence-band top is the perfect cell's highest level, moved by r²SCAN's step from its k-point to the true top, and the gap of 1.5 eV is HSE06's by our DFT code.", "An electron that might trap itself beside it wasn't sought. Only the nearest neighbours are listed, so longer bonds may be left out.", "The remaining notes are on the crystal's structure and ground state.", "The gap in r²SCAN+rVV10 is typically 20 to 30% too narrow, by our tests."], "structure": {"cell": {"a": 9.197, "b": 16.824, "c": 7.373, "beta": 122.49}, "sites": [["Sr", "4e", 0, 0.0582, 0.25], ["Sr", "4e", 0, 0.5655, 0.25], ["Sr", "4e", 0, 0.8136, 0.25], ["Si", "8f", 0.1514, 0.3209, 0.3441], ["As", "8f", 0.245, 0.4334, 0.2523], ["As", "8f", 0.2467, 0.1968, 0.2816]], "relaxed_in": "r²SCAN+rVV10", "starting_structure": "a measured one from the Crystallography Open Database"}, "values": {"host_band_gap_eV": 1.49, "stable_charges": [0], "transition_levels": []}, "ground_state": {"method": "r²SCAN+rVV10", "program": "our DFT code", "energy_above_hull_meV_per_atom": 0, "magnetic_order": "none"}, "notes_on_the_results": {"notes": ["The defect is neutral at every Fermi level, with no level found in the gap. No positive state was found to be stable in the gap. No negative state was found to be stable in the gap.", "Counting from the valence-band top, the study from r²SCAN+rVV10's energies, in the same gap, has no level in the gap.", "At a charge of 0, it has 2 Si at 2.31 Å, where As had 2 Si at 2.41 Å."]}, "run_times": {"this_property": ["Our DFT code, r²SCAN single point (18 atoms, 3×3×3 k-mesh): 10 s on 4 vCPUs (AMD EPYC).", "Our DFT code, r²SCAN single point (18 atoms, 90 k-points): 10 s on 16 vCPUs (AMD EPYC).", "Our DFT code, r²SCAN single point with band energies (18 atoms, 3×3×3 k-mesh, bands at 66 k-points): 15 s on 16 vCPUs (AMD EPYC).", "Our DFT code, r²SCAN single point with band energies, 2 runs (18 atoms): 11 s (3×3×3 k-mesh, bands at 5 k-points) and 20 s (40 k-points, bands at 4 k-points) on 4 vCPUs (AMD EPYC).", "Our DFT code, HSE06 single point with band energies (18 atoms, 36 k-points, bands at 5 k-points): 3.0 min on 32 vCPUs (AMD EPYC).", "Our DFT code, r²SCAN DFPT Γ-point phonons, permittivity and Born charges with their ground state (18 atoms, 48 k-points, further k-points of its own for the field's response): 3.0 min on 16 vCPUs (AMD EPYC).", "pydefect, finite-size charge corrections, 12 runs: 2 to 4 s each on 4 vCPUs (AMD EPYC), summing to 39 s.", "Its runs, timed or not, include those on the perfect crystal, and the semilocal search for the defect's structures."]}}